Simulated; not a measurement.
{"formula": "K2GeTe4", "space_group": "P2_1/c", "property": "spin–orbit splittings at the band edges", "method": {"name": "r²SCAN with spin–orbit coupling", "program": "dft", "known_error": "In our tests on 11 semiconductors with no atom heavier than tellurium, r²SCAN's split-off energies were typically 5% under the measured ones (in Carrier and Wei, arXiv:cond-mat/0403409), while its gaps are usually too narrow, and its spin splittings have had only one test against measurement (Sakano et al., arXiv:1205.3005)."}, "notes": ["The bands, and so the gap, were made self-consistent with spin–orbit coupling, with no atom moved.", "The crystal has an inversion, which with time reversal keeps every level twofold, so no band's spins are split.", "Coordinates of k are in the reciprocal axes of the conventional cell.", "The remaining notes are on the crystal's structure and ground state.", "The gap in r²SCAN+rVV10 is typically 20 to 30% too narrow, by our tests."], "caution": "The crystal's structure or ground state is in some doubt; see the notes after the results.", "values": {"r²SCAN_gap_without_the_coupling_eV": 1.29, "r²SCAN_gap_with_the_coupling_eV": 1.24, "valence_top_at": "near k = (0.17, 0.25, 0.08)", "conduction_bottom_at": "near k = (0.25, 0, 0.42)", "valence_spin_splitting_meV": 0, "valence_spin_splitting_coefficient_α_eV_Å": 0, "conduction_spin_splitting_meV": 0, "conduction_spin_splitting_coefficient_α_eV_Å": 0}, "structure": {"cell": {"a": 12.653, "b": 8.472, "c": 9.876, "beta": 103.97}, "sites": [["K", "4e", 0.0456, 0.0615, 0.2102], ["K", "4e", 0.349, 0.0702, 0.6897], ["Ge", "4e", 0.2562, 0.6355, 0.5348], ["Te", "4e", 0.1145, 0.6557, 0.031], ["Te", "4e", 0.2027, 0.1452, 0.9517], ["Te", "4e", 0.3493, 0.5204, 0.7811], ["Te", "4e", 0.4314, 0.7313, 0.4546]], "relaxed_in": "r²SCAN+rVV10", "starting_structure": "a measured one from the Crystallography Open Database"}, "ground_state": {"method": "r²SCAN+rVV10", "program": "dft", "energy_above_hull_meV_per_atom": 5, "magnetic_order": "none"}, "notes_on_the_results": {"notes": ["Without the coupling, neither edge is a threefold level that lies clear of the other bands, so no split-off energy is given.", "The remaining notes are on the crystal's structure and ground state.", "Learned potentials relaxed some other structures of this formula and put them higher, and DFT didn't calculate them, so one may still be lower."]}, "run_times": {"this_property": ["r²SCAN single point, 2 runs (28 atoms): 25 s (12 k-points) and 38 s (36 k-points) on 4 vCPUs.", "r²SCAN single point with band energies, 3 runs (28 atoms, 12 k-points): from 59 s (bands at 10 k-points) to 2.0 min (bands at 51 k-points) on 4 vCPUs (Intel Xeon), summing to 4.1 min.", "r²SCAN single point with band energies (28 atoms, 12 k-points, bands at 47 k-points): 4 s on one H100 GPU.", "r²SCAN single point with band energies (28 atoms, 12 k-points, bands at 55 k-points): 33 s on 16 vCPUs (AMD EPYC).", "r²SCAN+SOC single point with band energies (28 atoms, 12 k-points, with a search for the band edges over many further k-points): 66 s on 16 vCPUs (Intel Xeon).", "Together these used 47 vCPU-minutes and 4 s of an H100."]}}